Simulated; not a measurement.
{"formula": "LaNiN3", "space_group": "Cmmm", "property": "optical response and colour of a metal", "method": {"name": "r²SCAN", "program": "dft", "known_error": "In our tests on 21 metals, its reflectance near 633 nm missed the measured one by 4 percentage points in the median, but by 19 to 28 in copper, TiN and AuAl₂, and in an earlier test by 38 in VN."}, "notes": ["The spectrum is that of independent particles, without local fields or spin–orbit coupling. The free electrons' damping isn't calculated, but taken as 0.1 eV. The transitions between bands are smeared by 0.1 eV, and their lifetimes, which would smooth peaks and dips, are left out.", "A reflectance is a flat surface's at normal incidence, and the colour is that of its mirror reflection in daylight. They and ε are means over polarisations. The film is free-standing and has that mean ε, and the sunlight is AM1.5G. The sphere is far smaller than the wavelength, and a value for a range is a mean over photon energy.", "r²SCAN misplaces the f levels of La, so the transitions from or to them are unreliable."], "caution": "Some of these results are doubtful; see the notes after them.", "values": {"unscreened_plasma_energy_of_free_electrons_eV": null, "polarisation_of_plasmon_and_onset": "none, as they are those of the mean ε", "lowest_plasmon_eV": null, "interband_onset_eV": null, "reflectance_percent": {"450 nm": 44, "550 nm": 42, "633 nm": 45, "650 nm": 45}, "permittivity_at_633_nm": {"ε1": 0.65, "ε2": 16}, "interband_ε2": {"0.5 eV": 58, "0.75 eV": 25, "1 eV": 18, "1.25 eV": 14, "1.5 eV": 15, "2 eV": 15, "3 eV": 5.7, "5 eV": 3.8}, "colour_CIELAB": {"L*": 72, "a*": 2, "b*": 0, "C*": 2}, "sunlight_absorbed_by_an_opaque_piece_percent": 54, "daylight_through_a_10_nm_film_percent": 35, "width_of_hyperbolic_range_eV": 0.0, "absorption_of_a_small_sphere_in_water_um2_per_um3": {"400 to 700 nm": 20, "700 to 1350 nm": 8.3}, "mean_interband_ε2_from_800_to_2500_nm": 23}, "structure": {"cell": {"a": 5.642, "b": 13.437, "c": 3.45}, "sites": [["La", "4i", 0, 0.1619, 0], ["Ni", "4j", 0, 0.3572, 0.5], ["N", "4f", 0.25, 0.25, 0.5], ["N", "8q", 0.2304, 0.4548, 0.5]], "relaxed_in": "r²SCAN", "starting_structure": "a calculated one from the Alexandria database"}, "ground_state": {"method": "r²SCAN", "program": "dft", "energy_above_hull_meV_per_atom": 36, "magnetic_order": "none"}, "notes_on_the_results": {"notes": ["In this method it is a semimetal, whose few free carriers depend on how the Fermi level is smeared. Their plasma energy comes out about 1.5 eV (1.1 along a, 2.2 along b and 0.8 along c), which is too rough to count as a value, and the plasmon gets none either.", "The mean ε₂ of the transitions between bands is already over 1 at 0.3 eV, the lowest energy that is looked at, so no onset is given.", "At 633 nm, by axis, ε is 3.6 + 22i along a, −5.4 + 22i along b and 3.7 + 5.0i along c. Depending on the polarisation, it reflects 52% along a, 60% along b and 24% along c, a contrast of 36 points.", "Between 0.5 and 5 eV, a small sphere of it in water absorbs with its most prominent peak at 4.04 eV, where its cross-section for each volume is 64 μm² per μm³ and ε is −1.9 + 3.7i for the polarisation that absorbs most. The sphere's plasmon needs ε₁ near −3.5 and a small ε₂.", "From 1.72 eV to 5.28 eV, ε₁ is negative for one polarisation and positive for another, and that is the widest of several such stretches. But to count as hyperbolic it has to be larger in size than ε₂ in both, and no such range is 0.05 eV wide. Within that stretch it comes nearest at 2.72 eV, where ε is −2.9 + 10i along a, −6.9 + 8.6i along b and 4.0 + 4.8i along c.", "The remaining notes are on the crystal's structure and ground state.", "The ground state's bands, in r²SCAN, touch or overlap only slightly, and that functional can close a real gap."]}, "run_times": {"this_property": ["r²SCAN single point with independent-particle optics (10 atoms, 448 k-points, 224-point k-mesh for the optics, 121 bands, k·p interpolation between the k-points): 1.8 min on 4 vCPUs (Intel Xeon)."]}}